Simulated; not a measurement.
{"material": "amorphous SiO₂/largely crystalline HfO₂ with an oxide layer of 75% Nb and 25% Sr", "family": "dipole layers between amorphous silica and largely crystalline hafnia", "design": {"dopant": "Sr", "codopant": "Nb", "share": 75}, "added_cations_1e14_per_cm2": {"Nb": 5.44, "Sr": 1.81}, "method": "Learned potentials made this structure. NEP89 quenched the two films, and PET-MAD relaxed them, and then, with every mass set to 25 u, melted the middle of the stack at 5000 K, held it at 3200 K for 4.5 ps, cooled it to 1400 K in 9 ps and then to 100 K, and relaxed it. r²SCAN at 500 eV (PAW, Γ point, dipole correction) then relaxed it for up to 12 steps, towards 0.12 eV/Å. Atoms tagged 0 stayed where the potentials put them, and those tagged 2 moved as one body. The undoped stacks' and crystalline oxides' values were calculated beforehand in the DFT code, with the same PAW files. A threshold shift is the vacuum step of a blank, which is the same stack with a layer of HfO₂, less this stack's.", "check_against_measurements": "This method missed its check: for six elements, differences between mean shifts were 0.32 V off, where 0.25 was allowed and predicting no change gives 0.44. That supports a large change's direction, and not its size. The other quantities are unchecked. No measured shift was compared for Nb. Measured with Sr alone, in other stacks: the most negative of five caps of unknown dose (Kirsch et al., Applied Physics Letters, 2008), whose shifts were 0.25 to 0.6 V in size (Sivasubramani et al., VLSI Symposium 2007).", "limits": "There is no silicon channel, gate metal or fixed charge, and the layer was put at the interface by hand. The potentials have no explicit long-range electrostatics. PET-MAD's energies favour large dipoles more than r²SCAN's do, so it probably exaggerates differences between layers. The slab's free faces can set its gap. The melt's height is fixed by an assumed volume for each oxide, which the added thickness mostly repeats.", "note": "This is one small glass. Its step scatters from glass to glass by 0.6 to 1.2 V, depending on the layer, so only the mean of many is a prediction. A state's shares are as the DFT code divides it among the atoms, and another division would give other shares.", "zero_of_the_shifts": "The blank only adds HfO₂ to HfO₂, which should shift nothing, yet its vacuum step lies 0.26 ± 0.05 V from that of the stack with no layer, for an unknown cause. So the zero of these shifts is unsure by about that much, and those from the blank were mostly more negative than the measured ones.", "threshold_shift_of_all_cells_V": {"mean": -0.516, "standard_error": 0.071, "cells": 128, "mean_from_the_stack_with_no_layer": -0.252}, "r2SCAN": {"vacuum_step_hafnia_less_silica_eV": 0.026, "slab_gap_eV": 3.36, "highest_filled_state_shares": {"O": 0.95, "Si": 0.0, "Hf": 0.04, "Nb": 0.0, "Sr": 0.0}, "lowest_empty_state_shares": {"O": 0.31, "Si": 0.01, "Hf": 0.01, "Nb": 0.66, "Sr": 0.0}, "threshold_shift_V": -1.042, "largest_force_left_eV_per_angstrom": 0.78, "dopants": {"Nb": {"effective_coordination_number": 4.28, "oxygen_bond_angstrom": 1.904, "share_of_its_oxygens_on_Si": 0.24, "share_of_its_oxygens_on_Hf": 0.44}, "Sr": {"effective_coordination_number": 4.44, "oxygen_bond_angstrom": 2.457, "share_of_its_oxygens_on_Si": 0.1, "share_of_its_oxygens_on_Hf": 0.3}}, "Si_O_Si_bridges": 45, "oxygens_on_one_Si": 6, "O_O_bonds": 0}, "structure_from_the_learned_potentials": {"cell_angstrom": [10.5, 10.5, 30.0], "elements": "O Si O O O Si Si Si Si O O Si O O O O Si O O O O O O Si O Si O O O O O Si O O O O Si O O Si O O Si O Si Si O O O Si Si Si Si O Si Si O Si O O O Si Si O O O O O O O O O O Hf O O O Hf Hf Hf O O O Hf O O O O Hf Hf Hf Hf O Hf Hf O O O O O Hf Hf O O O Hf Hf Hf O O O O O O O Hf O O O O O O O Hf O O Hf Hf Hf O O Hf O O O O Hf O O O O O O Hf O O O O Nb O Sr O O O O O O O O O Nb Sr Nb Nb O Nb O Nb O", "tags": "1001110111111100000110001101011101111010101110000101000111010000011100012222111221212111111121221122212122212222111211122112121221112211221122121111111111111111111111111", "positions_angstrom": [[4.311, 9.448, 12.085], [4.524, 10.298, 5.97], [1.972, 4.996, 6.516], [3.233, 10.49, 9.933], [8.498, 5.409, 16.542], [4.572, 2.704, 11.746], [3.104, 3.962, 7.086], [2.945, 6.872, 15.254], [5.684, 9.035, 11.337], [0.75, 8.441, 10.407], [1.333, 6.782, 15.171], [0.59, 9.059, 11.878], [3.716, 1.401, 12.154], [8.605, 3.796, 11.241], [4.598, 0.019, 7.608], [3.506, 0.895, 5.307], [0.924, 6.164, 6.981], [7.426, 4.479, 6.363], [9.435, 8.549, 8.68], [3.504, 6.171, 13.891], [6.973, 9.92, 11.823], [1.912, 10.171, 6.912], [0.801, 6.593, 8.551], [9.848, 1.529, 6.314], [3.624, 8.325, 15.368], [0.167, 7.318, 14.225], [3.828, 8.836, 5.746], [8.492, 1.477, 12.287], [4.62, 3.964, 6.419], [3.713, 3.859, 12.48], [4.686, 5.607, 10.485], [10.347, 7.458, 9.494], [3.237, 8.404, 8.265], [6.166, 2.647, 12.092], [0.848, 7.835, 12.862], [5.754, 5.273, 12.931], [3.206, 0.008, 11.552], [7.57, 10.186, 7.563], [8.396, 2.529, 17.127], [2.565, 8.672, 6.79], [9.579, 9.645, 12.127], [9.697, 3.078, 6.721], [7.759, 2.93, 12.357], [5.991, 7.575, 11.867], [5.889, 6.024, 11.502], [2.15, 1.126, 6.19], [9.974, 0.565, 7.628], [9.91, 5.659, 6.597], [6.497, 2.114, 6.95], [4.67, 4.377, 9.425], [7.138, 0.727, 6.38], [8.426, 0.098, 11.478], [8.919, 4.444, 7.069], [8.658, 4.427, 8.688], [4.135, 9.626, 8.893], [8.544, 5.039, 10.189], [5.442, 9.127, 9.735], [4.333, 4.82, 13.632], [6.092, 4.233, 8.565], [1.706, 10.225, 12.103], [2.488, 2.455, 7.086], [8.942, 10.105, 8.446], [6.124, 3.7, 7.022], [1.508, 7.546, 6.307], [8.492, 1.073, 5.535], [7.155, 5.717, 10.591], [8.661, 0.259, 9.904], [9.558, 6.319, 10.35], [3.309, 4.565, 8.552], [6.03, 0.002, 5.434], [0.724, 1.404, 5.457], [4.501, 2.939, 10.157], [3.611, 2.669, 22.875], [5.361, 3.786, 23.156], [0.115, 5.196, 22.674], [5.355, 5.157, 24.625], [5.731, 5.194, 16.779], [7.096, 0.183, 20.58], [7.162, 5.355, 20.57], [7.114, 1.203, 24.266], [7.112, 10.446, 22.684], [0.185, 1.621, 18.918], [1.86, 10.407, 24.638], [5.39, 2.752, 19.426], [7.109, 7.92, 22.867], [1.818, 1.322, 20.803], [1.887, 9.306, 20.901], [10.01, 8.585, 14.965], [1.83, 7.991, 19.347], [3.607, 0.257, 20.566], [0.083, 5.445, 20.538], [1.804, 2.783, 19.241], [3.6, 5.197, 22.675], [8.923, 2.83, 19.117], [8.865, 3.785, 23.159], [8.858, 5.16, 24.626], [10.461, 9.445, 18.959], [5.44, 6.52, 20.807], [8.867, 10.407, 24.636], [5.362, 10.408, 24.639], [5.359, 9.038, 23.166], [3.622, 5.494, 20.583], [3.608, 10.445, 22.682], [10.381, 0.326, 16.343], [0.114, 2.67, 22.877], [3.605, 6.448, 24.26], [1.862, 3.787, 23.163], [0.078, 0.272, 20.523], [0.113, 10.447, 22.678], [0.108, 7.921, 22.87], [5.365, 2.35, 24.686], [1.854, 7.6, 24.69], [8.896, 4.036, 21.003], [3.807, 9.523, 18.84], [8.815, 1.356, 20.592], [3.613, 1.2, 24.266], [7.12, 3.935, 19.159], [1.827, 6.53, 20.854], [7.184, 6.716, 18.913], [1.864, 2.35, 24.693], [5.36, 7.597, 24.688], [1.95, 4.025, 20.889], [3.929, 4.318, 18.894], [7.107, 6.45, 24.255], [5.385, 1.324, 20.895], [7.104, 5.196, 22.67], [5.412, 7.996, 19.408], [8.86, 9.038, 23.162], [0.114, 1.199, 24.266], [1.763, 8.603, 17.302], [5.765, 10.333, 16.692], [8.824, 8.042, 19.386], [7.116, 2.671, 22.872], [8.855, 7.6, 24.687], [8.924, 9.332, 21.041], [0.064, 4.109, 19.011], [1.858, 9.038, 23.163], [3.607, 7.921, 22.876], [3.572, 7.001, 19.177], [5.317, 4.029, 21.05], [1.858, 5.158, 24.637], [8.863, 2.35, 24.693], [0.113, 6.926, 19.055], [0.108, 6.452, 24.26], [7.162, 1.227, 15.023], [4.252, 3.886, 14.948], [6.91, 7.246, 15.109], [0.069, 3.756, 15.171], [6.838, 6.623, 16.788], [2.363, 3.193, 17.174], [1.475, 1.86, 15.352], [8.76, 8.336, 17.275], [5.3, 2.698, 17.191], [8.834, 6.561, 20.82], [7.099, 9.216, 19.265], [5.443, 7.874, 17.372], [5.245, 9.307, 21.035], [9.592, 6.156, 13.911], [6.894, 1.363, 18.85], [3.213, 5.904, 16.525], [4.047, 9.554, 16.832], [7.654, 9.4, 14.639], [3.935, 4.207, 16.868], [10.477, 9.147, 16.879], [3.144, 0.442, 16.22], [9.071, 4.651, 14.971], [3.602, 1.741, 19.15], [6.796, 1.604, 16.731], [7.944, 3.646, 13.786]]}, "structure_after_r2SCAN": {"cell_angstrom": [10.5, 10.5, 30.0], "elements": "O Si O O O Si Si Si Si O O Si O O O O Si O O O O O O Si O Si O O O O O Si O O O O Si O O Si O O Si O Si Si O O O Si Si Si Si O Si Si O Si O O O Si Si O O O O O O O O O O Hf O O O Hf Hf Hf O O O Hf O O O O Hf Hf Hf Hf O Hf Hf O O O O O Hf Hf O O O Hf Hf Hf O O O O O O O Hf O O O O O O O Hf O O Hf Hf Hf O O Hf O O O O Hf O O O O O O Hf O O O O Nb O Sr O O O O O O O O O Nb Sr Nb Nb O Nb O Nb O", "tags": "1001110111111100000110001101011101111010101110000101000111010000011100012222111221212111111121221122212122212222111211122112121221112211221122121111111111111111111111111", "positions_angstrom": [[4.292, 9.469, 12.054], [4.524, 10.298, 5.97], [1.972, 4.996, 6.516], [3.248, 10.526, 9.906], [8.869, 5.003, 16.583], [4.667, 2.736, 11.894], [3.104, 3.962, 7.086], [3.408, 6.867, 15.604], [5.685, 9.073, 11.337], [0.746, 8.383, 10.481], [1.779, 7.141, 15.444], [0.631, 9.06, 11.934], [3.764, 1.43, 12.135], [8.616, 3.792, 11.208], [4.598, 0.019, 7.608], [3.506, 0.895, 5.307], [0.924, 6.164, 6.981], [7.426, 4.479, 6.363], [9.435, 8.549, 8.68], [3.841, 6.158, 14.198], [6.97, 9.972, 11.798], [1.912, 10.171, 6.912], [0.801, 6.593, 8.551], [9.848, 1.529, 6.314], [4.253, 8.224, 15.762], [0.534, 7.286, 14.376], [3.828, 8.836, 5.746], [8.596, 1.452, 12.28], [4.62, 3.964, 6.419], [3.963, 3.832, 12.842], [4.696, 5.679, 10.492], [10.349, 7.457, 9.51], [3.237, 8.404, 8.265], [6.273, 2.598, 12.167], [1.043, 7.947, 13.0], [5.977, 5.315, 12.91], [3.208, 0.064, 11.533], [7.57, 10.186, 7.563], [9.232, 2.211, 17.596], [2.565, 8.672, 6.79], [9.578, 9.562, 12.169], [9.697, 3.078, 6.721], [7.869, 2.906, 12.368], [6.028, 7.619, 11.864], [5.934, 6.073, 11.483], [2.15, 1.126, 6.19], [9.974, 0.565, 7.628], [9.91, 5.659, 6.597], [6.497, 2.114, 6.95], [4.677, 4.425, 9.455], [7.138, 0.727, 6.38], [8.466, 0.065, 11.496], [8.919, 4.444, 7.069], [8.658, 4.427, 8.688], [4.135, 9.626, 8.893], [8.55, 5.043, 10.181], [5.442, 9.126, 9.728], [4.719, 4.842, 13.864], [6.092, 4.233, 8.565], [1.696, 10.282, 12.023], [2.488, 2.455, 7.086], [8.942, 10.105, 8.446], [6.124, 3.7, 7.022], [1.508, 7.546, 6.307], [8.492, 1.073, 5.535], [7.167, 5.746, 10.535], [8.706, 0.234, 9.917], [9.567, 6.31, 10.351], [3.309, 4.565, 8.552], [6.03, 0.002, 5.434], [0.724, 1.404, 5.457], [4.526, 3.075, 10.319], [4.359, 2.484, 23.262], [6.11, 3.601, 23.543], [0.863, 5.011, 23.061], [6.103, 4.972, 25.012], [6.193, 5.285, 17.454], [7.818, -0.004, 20.948], [7.869, 5.153, 20.96], [7.862, 1.018, 24.653], [7.86, 10.262, 23.071], [1.035, 1.412, 19.214], [2.608, 10.222, 25.025], [6.097, 2.605, 19.784], [7.857, 7.735, 23.254], [2.564, 1.14, 21.186], [2.601, 9.129, 21.246], [10.153, 8.33, 15.207], [2.54, 7.781, 19.717], [4.356, 0.087, 20.957], [0.84, 5.243, 20.949], [2.636, 2.628, 19.696], [4.348, 5.012, 23.061], [9.722, 2.66, 19.541], [9.613, 3.6, 23.546], [9.606, 4.975, 25.013], [11.115, 9.149, 19.285], [6.16, 6.366, 21.215], [9.615, 10.222, 25.023], [6.11, 10.223, 25.026], [6.107, 8.853, 23.553], [4.374, 5.337, 20.97], [4.356, 10.26, 23.069], [10.7, -0.292, 16.839], [0.862, 2.485, 23.264], [4.353, 6.263, 24.647], [2.61, 3.602, 23.55], [0.842, 0.021, 20.832], [0.861, 10.263, 23.065], [0.856, 7.737, 23.257], [6.113, 2.165, 25.072], [2.602, 7.415, 25.076], [9.656, 3.835, 21.389], [4.521, 9.371, 19.214], [9.566, 1.126, 20.872], [4.361, 1.016, 24.653], [7.892, 3.7, 19.554], [2.574, 6.353, 21.236], [7.855, 6.505, 19.348], [2.612, 2.165, 25.08], [6.108, 7.413, 25.075], [2.693, 3.855, 21.325], [4.587, 4.118, 19.311], [7.855, 6.266, 24.642], [6.127, 1.176, 21.28], [7.852, 5.011, 23.057], [6.134, 7.832, 19.778], [9.608, 8.853, 23.549], [0.862, 1.014, 24.653], [2.439, 8.33, 17.7], [6.253, 10.351, 16.877], [9.54, 7.792, 19.833], [7.864, 2.486, 23.259], [9.603, 7.415, 25.074], [9.675, 9.141, 21.434], [0.85, 3.901, 19.41], [2.606, 8.853, 23.55], [4.355, 7.736, 23.262], [4.317, 6.83, 19.531], [6.07, 3.864, 21.419], [2.606, 4.973, 25.023], [9.611, 2.166, 25.08], [0.841, 6.668, 19.44], [0.856, 6.267, 24.646], [7.982, 1.156, 15.45], [5.019, 4.039, 15.225], [7.496, 7.068, 15.432], [0.323, 3.362, 15.189], [7.54, 6.575, 17.152], [3.096, 3.108, 17.594], [1.249, 1.762, 16.679], [9.429, 7.69, 17.678], [6.077, 2.703, 17.482], [9.567, 6.344, 21.244], [7.871, 9.023, 19.638], [6.268, 7.904, 17.721], [5.995, 9.141, 21.394], [10.287, 5.892, 14.048], [7.469, 1.098, 19.16], [3.578, 5.763, 16.778], [4.569, 9.522, 17.21], [7.908, 9.343, 14.86], [4.592, 4.172, 17.146], [11.085, 8.535, 17.128], [3.504, 0.317, 16.746], [9.456, 4.423, 14.962], [4.364, 1.531, 19.501], [7.497, 1.484, 17.144], [8.167, 3.61, 13.777]]}, "run_times": ["melt and quench of 2 cells with the learned potential PET-MAD, 64 runs (169 atoms): 2,205 to 4,944 s each on 4 vCPUs (AMD EPYC, Intel Xeon).", "r²SCAN relaxation, 128 runs (169 atoms): 111 to 1,099 s each on 16 vCPUs (AMD EPYC, Intel Xeon).", "HSE06 single point, 4 runs (169 atoms): 455 to 618 s each on 16 vCPUs (AMD EPYC)."]}